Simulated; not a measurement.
{"formula": "AuIn2", "space_group": "C2/m", "property": "Bader charges", "method": {"name": "r²SCAN, with Bader's analysis of the density", "program": "our DFT code", "known_error": "In our tests on over 100 crystals, our DFT code's and VASP's mean charges of an element differed by 0.01 e in the median, and by about 0.3 e at most, in perchlorates, where our DFT code's match a calculation with all the electrons."}, "notes": ["Sites are numbered by element in the order of the structure's list, and are given only where an element's atoms differ by 0.05 e or more.", "A Bader charge is not an oxidation state: in a salt it's usually smaller, and in an alloy it also counts how the atoms share the space.", "Our own script averages the atoms' charges, and gives any maximum of the density on a bond between two like atoms of a non-metal or metalloid to those atoms.", "Electrons between the atoms, as in an electride, count as an atom's unless the density has a maximum there.", "The values leave out spin–orbit coupling."], "values": {"mean_charges_e": {"Au": -0.97, "In": 0.48}, "charges_of_unlike_sites_e": {"In1": 0.41, "In2": 0.56}, "mean_basin_volumes_Å3": {"Au": 24.7, "In": 22.2}}, "structure": {"cell": {"a": 9.816, "b": 4.121, "c": 8.02, "beta": 121.69}, "sites": [["Au", "4i", 0.1518, 0, 0.1874], ["In", "4i", 0.163, 0, 0.5576], ["In", "4i", 0.4091, 0, 0.1188]], "relaxed_in": "r²SCAN", "starting_structure": "a calculated one from the Alexandria database"}, "ground_state": {"method": "r²SCAN", "program": "our DFT code", "energy_above_hull_meV_per_atom": 87, "magnetic_order": "none"}, "notes_on_the_results": {"notes": ["The remaining notes are on the crystal's structure and ground state.", "The crystal lies 87 meV per atom above another structure of this formula, a measured one (COD 9009001) in space group Fm-3m."]}, "run_times": {"this_property": ["Our DFT code, r²SCAN single point with Bader charges (6 atoms, 720 k-points): 49 s on 4 vCPUs (Intel Xeon)."]}}